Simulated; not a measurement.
{"formula": "Zr6RhPt", "space_group": "R-3", "property": "Bader charges", "method": {"name": "r²SCAN, with Bader's analysis of the density", "program": "our DFT code", "known_error": "In our tests on over 100 crystals, our DFT code's and VASP's mean charges of an element differed by 0.01 e in the median, and by about 0.3 e at most, in perchlorates, where our DFT code's match a calculation with all the electrons."}, "notes": ["A Bader charge is not an oxidation state: in a salt it's usually smaller, and in an alloy it also counts how the atoms share the space.", "Our own script averages the atoms' charges, and gives any maximum of the density on a bond between two like atoms of a non-metal or metalloid to those atoms.", "Electrons between the atoms, as in an electride, count as an atom's unless the density has a maximum there.", "The values leave out spin–orbit coupling."], "structure": {"cell": {"a": 7.608, "c": 9.607}, "sites": [["Zr", "18f", 0.0009, 0.2565, 0.7485], ["Rh", "3a", 0, 0, 0], ["Pt", "3b", 0, 0, 0.5]], "relaxed_in": "r²SCAN", "starting_structure": "a calculated one from the Alexandria database"}, "values": {"mean_charges_e": {"Zr": 0.82, "Rh": -2.28, "Pt": -2.61}, "mean_basin_volumes_Å3": {"Zr": 17.2, "Rh": 27.6, "Pt": 29.5}}, "ground_state": {"method": "r²SCAN", "program": "our DFT code", "energy_above_hull_meV_per_atom": 74, "magnetic_order": "none"}, "run_times": {"this_property": ["Our DFT code, r²SCAN single point with Bader charges (8 atoms, 648 k-points): 73 s on 4 vCPUs (Intel Xeon)."]}}